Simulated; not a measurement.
{"formula": "BaY2O4", "space_group": "Pnma", "property": "point defect", "of": {"defect": "Cl on O's site", "site": ["O", "4c", 0.384, 0.25, 0.5183]}, "method": {"name": "HSE06 supercell at one k-point, with the atoms relaxed from where r²SCAN left them after a search in PBEsol, and corrected for its size, with r²SCAN's changes of energy in a larger supercell of 168 atoms", "program": "VASP 6.6.1, with our DFT code for the band gap and the permittivities, and pydefect 0.10.1 for the correction", "known_error": "Twenty donors' levels were 0.13 eV from measured ones on average, but the eight deeper than 0.1 eV were 0.3 off and the worst 1.2; those tests had no larger supercell and no relaxation in the hybrid."}, "notes": ["Only the nearest neighbours are listed, so longer bonds may be left out. An element's sites are numbered in the order in which the structure lists them.", "The remaining notes are on the crystal's structure and ground state.", "The gap in r²SCAN is typically 20 to 30% too narrow, by our tests."], "caution": "Some of these results are doubtful; see the notes after them.", "structure": {"cell": {"a": 10.412, "b": 3.455, "c": 12.127}, "sites": [["Ba", "4c", 0.2468, 0.25, 0.1491], ["Y", "4c", 0.0735, 0.25, 0.3889], ["Y", "4c", 0.078, 0.25, 0.8911], ["O", "4c", 0.0709, 0.25, 0.5742], ["O", "4c", 0.2906, 0.25, 0.8405], ["O", "4c", 0.384, 0.25, 0.5183], ["O", "4c", 0.4813, 0.25, 0.283]], "relaxed_in": "r²SCAN", "starting_structure": "a calculated one from the Materials Project"}, "values": {"host_band_gap_eV": 4.85, "stable_charges": [1, 0], "transition_levels": [{"charges": "+1/0", "above_valence_band_eV": 4.82, "below_conduction_band_eV": 0.03, "kind": "shallow donor"}]}, "ground_state": {"method": "r²SCAN", "program": "our DFT code", "energy_above_hull_meV_per_atom": 0, "magnetic_order": "none"}, "notes_on_the_results": {"notes": ["Charges from +1 to −1 were calculated, in a supercell of 84 atoms whose images lie 10.4 Å apart. There, at one mean-value k-point, away from Γ, VASP relaxed 37 defect structures with PBEsol, and then, with r²SCAN, the best at each charge that the defect held. A relaxation stops, often at its first step in the second functional, once it is predicted to gain under 4 meV more in the first or 8 meV in the second, and that gain is counted. One that runs out of steps may have up to 50 meV left. The size correction (after Kumagai and Oba) uses a static permittivity of 17.5 to 18.7 by axis. Each of three sites of O had its own search through the charges. The numbers here are for the site O3, on which the defect costs least in r²SCAN, to within 0.05 eV, at a charge of +1. Of the four sites that O has, only three were calculated.", "VASP then relaxed the perfect cell and two of the defect's structures in HSE06, on the same lattice. The perfect cell's atoms moved by up to 0.01 Å, which gained 0.02 eV, and the defect's structures were given the same moves beforehand. The valence-band top is the perfect cell's highest level, moved by r²SCAN's step from its k-point to the true top. The gap of 4.85 eV is HSE06's by our DFT code on r²SCAN's structure, plus the 0.01 eV by which relaxing widened it at the cell's k-point.", "With r²SCAN, VASP also relaxed the states that are stable or nearly so in a larger supercell, of 168 atoms whose images lie 14.7 Å apart, and corrected them likewise. That changed their energies by −0.08 eV at +1. HSE06 wasn't run in that cell, and its energies at those charges are given the same changes.", "As the Fermi level rises through the gap, the defect's charge goes from +1 to 0. (+1/0) is shallow: no deeper state of its electron was found, and a hydrogen-like model with a calculated band mass of 0.63 free-electron masses binds it by roughly 0.027 eV. No negative state was found to be stable in the gap.", "Counting from the valence-band top, the study from r²SCAN's energies, in HSE06's gap of 4.84 eV on r²SCAN's structure, has (+1/0) shallow, about 0.027 eV from the conduction-band bottom by a hydrogen-like model.", "At a charge of +1, it has 3 Y at 2.65 to 2.74 Å, 2 Ba at 2.86 Å and 6 O at 3.05 to 3.18 Å, where O had 3 Y at 2.29 to 2.35 Å, 2 Ba at 2.71 Å and 5 O at 2.99 to 3.31 Å, and lies 0.3 Å off the site.", "The defect's own relaxation in HSE06 gained 0.01 eV at +1 and 0.03 eV at 0.", "At a charge of −1 the extra electrons spread widely from each of the search's usual starting structures that settled in PBEsol, whose conduction band lies too low. So four distorted starting structures were relaxed again at a k-point where that band lies 0.87 eV higher. None gave a settled structure with those electrons localised in the gap. A DX centre isn't ruled out.", "The levels on the other sites are only for information, and are from r²SCAN's energies in the first supercell, counted from HSE06's valence-band top. On O2 it costs 0.04 eV more in mid-gap, and has (+1/0) shallow, about 0.027 eV from the conduction-band bottom by a hydrogen-like model. On O1 it costs 0.31 eV more in mid-gap, and has (+1/0) shallow, about 0.027 eV from the conduction-band bottom by a hydrogen-like model.", "A shallow level's depth isn't the hybrid's own, since the model takes its mass and permittivity from the study in r²SCAN. HSE06 often makes so wide a gap too narrow, by a few tenths of an eV or, in the widest, by over 2 eV, so levels may lie further from one edge or both than is given, and one just inside the true gap may be missed.", "The remaining notes are on the crystal's structure and ground state.", "Learned potentials relaxed some other structures of this formula and put them higher, and DFT didn't calculate them, so one may still be lower."]}, "run_times": {"this_property": ["Our DFT code, r²SCAN single point (28 atoms, 24 k-points): 22 s on 4 vCPUs (Intel Xeon 6975P-C).", "Our DFT code, HSE06 single point with band energies (28 atoms, 12 k-points, bands at 4 k-points): 2.0 min on 16 vCPUs (AMD EPYC).", "Our DFT code, r²SCAN single point with band energies (28 atoms, 48 k-points, bands at 4 k-points): 22 s on 4 vCPUs (Intel Xeon 6975P-C).", "Our DFT code, r²SCAN DFPT Γ-point phonons, permittivity and Born charges with their ground state (28 atoms, 24 k-points, further k-points of its own for the field's response): 56 s on 16 vCPUs (AMD EPYC).", "pydefect, finite-size charge corrections, 38 runs: 2 to 4 s each on 4 vCPUs, summing to 93 s.", "Its runs, timed or not, include those on the perfect crystal, and the semilocal search for the defect's structures."]}}